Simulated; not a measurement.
{"material": "GaGeTe on BiI₃", "family": "stacked monolayers of unlike semiconductors", "design": {"first": "BiI3", "second": "GaGeTe"}, "what": "The band offsets of one monolayer on another. The barrier for an electron is the second sheet's conduction edge less the first's, and for a hole the first's valence edge less the second's. Where a sheet's two faces are of different elements, the one named last faces the other sheet. A polar sheet's free structure may be given either way up. No sheet's stability was tested. Structures are Cartesian, in Å.", "method": "Each free sheet is relaxed in r²SCAN+rVV10 within its structure type, after a rough relaxation in PBEsol. Its band edges against the vacuum are HSE06's, with r²SCAN's shift by spin–orbit coupling. A slightly strained common cell, relaxed in r²SCAN+rVV10, adds the dipole that joining makes. It stands for a twisted or incommensurate stack, on which the spacing and binding depend. The sheets' mixing of states and screening of each other are left out, as are excitons, and an alloy is one ordered cell. All is in VASP, without spin polarisation.", "check_against_measurements": {"summary": "No barrier for electrons was scored against a measurement in this family. Five between dichalcogenides of Mo, W or Pt were missed by 0.07 eV on average (Baranowski 2017, Li 2021, Catanzaro 2023, Zhao 2024, Zhang 2025). The one that was found for another sheet, from MoS₂ into BN, is converted from two measurements for holes that disagree (Xing 2020, Huberich 2026), and the calculation is 1.3 eV under their mean. The barrier for holes failed its check, mostly through doubtful measurements that it missed by up to 2.8 eV, as from WSe₂ into SnS₂ (Zribi 2019). It was 0.4 to 0.5 eV too small into BN from three dichalcogenides (Ulstrup 2019, Sushko 2020, Magorrian 2022), and 0.4 too large from MoSe₂ into PbI₂ (Xiao 2020). From WS₂ into GaS it is 0.97 eV, against 0.58 for stoichiometric GaS and 0.92 for a sulphur-poor film (Lu 2021). The least change below is a guess from those misses. No binding energy was checked.", "properties": {"barrier for electrons": {"bar": "unchecked", "least_change_taken_as_resolved": "0.6 eV"}}, "failed": {"barrier for holes": "an error in a change of 1.12 eV, against a bar of 0.35 and 1.07 for predicting no change, mostly through three doubtful measurements among nine"}}, "first": {"name": "BiI3", "formula": "BiI3", "structure_type": "a honeycomb of octahedra, like BiI₃", "edges_against_the_facing_vacuum_eV": {"r2SCAN": {"valence": -6.757, "conduction": -3.831}, "HSE06": {"valence": -7.041, "conduction": -3.775}, "HSE06_with_spin_orbit_shift": {"valence": -6.792, "conduction": -4.628}}, "edges_in_this_cell's_zone": ["0.28 Å⁻¹ from Γ", "Γ"], "gap_eV": 2.164, "least_direct_gap_eV": 2.33, "vacuum_rise_from_far_to_facing_side_eV": -0.0, "before_relaxing": {"symbols": ["I", "I", "I", "Bi", "I", "I", "Bi", "I"], "cell": [[7.455266, 0.0, 0.0], [-3.727633, 6.45645, 0.0], [0.0, 0.0, 17.396724]], "positions": [[1.242544, 2.15215, 7.0], [2.485089, 0.0, 10.396724], [4.970178, -0.0, 7.0], [0.0, 4.3043, 8.698362], [2.485089, 4.3043, 10.396724], [-2.485089, 4.3043, 7.0], [3.727633, 2.15215, 8.698362], [-1.242544, 2.15215, 10.396724]]}, "relaxed": {"symbols": ["I", "I", "I", "Bi", "I", "I", "Bi", "I"], "cell": [[7.569155, 0.0, 0.0], [-3.784578, 6.555081, 0.0], [0.0, 0.0, 17.616638]], "positions": [[1.27976, 2.216609, 7.0], [2.559519, 0.0, 10.616638], [5.009636, 0.0, 7.0], [0.0, 4.370054, 8.808319], [2.504818, 4.338472, 10.616638], [-2.504818, 4.338472, 7.0], [3.784578, 2.185027, 8.808319], [-1.27976, 2.216609, 10.616638]]}}, "second": {"name": "GaGeTe", "formula": "GaGeTe", "structure_type": "a honeycomb of Ge between two of GaTe", "edges_against_the_facing_vacuum_eV": {"r2SCAN": {"valence": -5.167, "conduction": -3.912}, "HSE06": {"valence": -5.391, "conduction": -3.722}, "HSE06_with_spin_orbit_shift": {"valence": -5.299, "conduction": -3.714}}, "edges_in_this_cell's_zone": ["0.07 Å⁻¹ from Γ", "Γ"], "gap_eV": 1.585, "least_direct_gap_eV": 1.588, "vacuum_rise_from_far_to_facing_side_eV": 0.0, "before_relaxing": {"symbols": ["Ga", "Ge", "Te", "Ge", "Ga", "Te"], "cell": [[4.131088, 0.0, 0.0], [-2.065544, 3.577627, 0.0], [0.0, 0.0, 22.272338]], "positions": [[0.0, 0.0, 14.005395], [0.0, 0.0, 11.530852], [0.0, 2.385085, 15.272338], [2.065544, 1.192542, 10.741486], [2.065544, 1.192542, 8.266943], [0.0, 2.385085, 7.0]]}, "relaxed": {"symbols": ["Ga", "Ge", "Te", "Ge", "Ga", "Te"], "cell": [[4.049257, 0.0, 0.0], [-2.024629, 3.50676, 0.0], [0.0, 0.0, 22.171237]], "positions": [[0.0, 0.0, 13.910005], [0.0, 0.0, 11.484491], [0.0, 2.33784, 15.171237], [2.024629, 1.16892, 10.686745], [2.024629, 1.16892, 8.261232], [0.0, 2.33784, 7.0]]}}, "alignment": "type II, with electrons in BiI₃ and holes in GaGeTe, 0.67 eV apart", "barriers_from_first_into_second_eV": {"electron": 0.912, "hole": -1.491}, "stack": {"principal_strains": [[-0.0176, -0.0176], [0.0186, 0.0186]], "spacing_A": 3.833, "rigid_binding_meV_per_A2": 10.38, "rise_of_second_sheet_by_the_dipole_eV": -0.002, "before_relaxing": {"symbols": ["I", "I", "I", "Bi", "I", "I", "Bi", "I", "I", "I", "I", "Bi", "I", "I", "Bi", "I", "I", "I", "I", "Bi", "I", "I", "Bi", "I", "I", "I", "I", "Bi", "I", "I", "Bi", "I", "Ga", "Ge", "Te", "Ge", "Ga", "Te", "Ga", "Ge", "Te", "Ge", "Ga", "Te", "Ga", "Ge", "Te", "Ge", "Ga", "Te", "Ga", "Ge", "Te", "Ge", "Ga", "Te", "Ga", "Ge", "Te", "Ge", "Ga", "Te", "Ga", "Ge", "Te", "Ge", "Ga", "Te", "Ga", "Ge", "Te", "Ge", "Ga", "Te", "Ga", "Ge", "Te", "Ge", "Ga", "Te", "Ga", "Ge", "Te", "Ge", "Ga", "Te", "Ga", "Ge", "Te", "Ge", "Ga", "Te", "Ga", "Ge", "Te", "Ge", "Ga", "Te", "Ga", "Ge", "Te", "Ge", "Ga", "Te", "Ga", "Ge", "Te", "Ge", "Ga", "Te"], "cell": [[14.871494, 0.0, 0.0], [-7.435748, 12.879094, 0.0], [0.0, 0.0, 29.414875]], "positions": [[1.257204, 2.177541, 7.0], [2.514407, 0.0, 10.616638], [4.92134, 0.0, 7.0], [0.0, 4.293031, 8.808319], [2.46067, 4.262006, 10.616638], [-2.46067, 4.262006, 7.0], [3.717874, 2.146516, 8.808319], [-1.257204, 2.177541, 10.616638], [-2.46067, 8.617088, 7.0], [-1.203467, 6.439547, 10.616638], [1.203466, 6.439547, 7.0], [-3.717874, 10.732578, 8.808319], [-1.257204, 10.701553, 10.616638], [-6.178544, 10.701553, 7.0], [0.0, 8.586062, 8.808319], [-4.975078, 8.617088, 10.616638], [8.692951, 2.177541, 7.0], [9.950154, 0.0, 10.616638], [12.357087, 0.0, 7.0], [7.435747, 4.293031, 8.808319], [9.896417, 4.262006, 10.616638], [4.975077, 4.262006, 7.0], [11.153621, 2.146516, 8.808319], [6.178543, 2.177541, 10.616638], [4.975077, 8.617088, 7.0], [6.23228, 6.439547, 10.616638], [8.639213, 6.439547, 7.0], [3.717873, 10.732578, 8.808319], [6.178543, 10.701553, 10.616638], [1.257203, 10.701553, 7.0], [7.435747, 8.586062, 8.808319], [2.460669, 8.617088, 10.616638], [8.889708, 9.086296, 15.50487], [8.889708, 9.086296, 17.930384], [8.317727, 6.774664, 14.243638], [6.601785, 8.425829, 18.72813], [6.601785, 8.425829, 21.153643], [8.317727, 6.774664, 22.414875], [10.033669, 5.123498, 15.50487], [10.033669, 5.123498, 17.930384], [9.461688, 2.811865, 14.243638], [7.745746, 4.463031, 18.72813], [7.745746, 4.463031, 21.153643], [9.461688, 2.811865, 22.414875], [11.17763, 1.1607, 15.50487], [11.17763, 1.1607, 17.930384], [3.169902, 11.728161, 14.243638], [8.889708, 0.500233, 18.72813], [8.889708, 0.500233, 21.153643], [3.169902, 11.728161, 22.414875], [4.885844, 10.076995, 15.50487], [4.885844, 10.076995, 17.930384], [4.313863, 7.765363, 14.243638], [2.597921, 9.416529, 18.72813], [2.597921, 9.416529, 21.153643], [4.313863, 7.765363, 22.414875], [6.029805, 6.114197, 15.50487], [6.029805, 6.114197, 17.930384], [5.457824, 3.802565, 14.243638], [3.741882, 5.453731, 18.72813], [3.741882, 5.453731, 21.153643], [5.457824, 3.802565, 22.414875], [7.173766, 2.151399, 15.50487], [7.173766, 2.151399, 17.930384], [-0.833962, 12.718861, 14.243638], [4.885844, 1.490933, 18.72813], [4.885844, 1.490933, 21.153643], [-0.833962, 12.718861, 22.414875], [0.88198, 11.067695, 15.50487], [0.88198, 11.067695, 17.930384], [0.309999, 8.756063, 14.243638], [-1.405943, 10.407228, 18.72813], [-1.405943, 10.407228, 21.153643], [0.309999, 8.756063, 22.414875], [2.025941, 7.104897, 15.50487], [2.025941, 7.104897, 17.930384], [1.45396, 4.793264, 14.243638], [-0.261982, 6.44443, 18.72813], [-0.261982, 6.44443, 21.153643], [1.45396, 4.793264, 22.414875], [3.169903, 3.142099, 15.50487], [3.169903, 3.142099, 17.930384], [2.597922, 0.830466, 14.243638], [0.88198, 2.481632, 18.72813], [0.88198, 2.481632, 21.153643], [2.597922, 0.830466, 22.414875], [-3.121884, 12.058394, 15.50487], [-3.121884, 12.058394, 17.930384], [-3.693865, 9.746762, 14.243638], [-5.409807, 11.397928, 18.72813], [-5.409807, 11.397928, 21.153643], [-3.693865, 9.746762, 22.414875], [-1.977923, 8.095596, 15.50487], [-1.977923, 8.095596, 17.930384], [-2.549903, 5.783964, 14.243638], [10.605649, 7.43513, 18.72813], [10.605649, 7.43513, 21.153643], [-2.549903, 5.783964, 22.414875], [-0.833961, 4.132798, 15.50487], [-0.833961, 4.132798, 17.930384], [13.465552, 1.821166, 14.243638], [11.74961, 3.472332, 18.72813], [11.74961, 3.472332, 21.153643], [13.465552, 1.821166, 22.414875], [0.31, 0.17, 15.50487], [0.31, 0.17, 17.930384], [7.173766, 10.737462, 14.243638], [5.457824, 12.388628, 18.72813], [5.457824, 12.388628, 21.153643], [7.173766, 10.737462, 22.414875]]}, "relaxed": {"symbols": ["I", "I", "I", "Bi", "I", "I", "Bi", "I", "I", "I", "I", "Bi", "I", "I", "Bi", "I", "I", "I", "I", "Bi", "I", "I", "Bi", "I", "I", "I", "I", "Bi", "I", "I", "Bi", "I", "Ga", "Ge", "Te", "Ge", "Ga", "Te", "Ga", "Ge", "Te", "Ge", "Ga", "Te", "Ga", "Ge", "Te", "Ge", "Ga", "Te", "Ga", "Ge", "Te", "Ge", "Ga", "Te", "Ga", "Ge", "Te", "Ge", "Ga", "Te", "Ga", "Ge", "Te", "Ge", "Ga", "Te", "Ga", "Ge", "Te", "Ge", "Ga", "Te", "Ga", "Ge", "Te", "Ge", "Ga", "Te", "Ga", "Ge", "Te", "Ge", "Ga", "Te", "Ga", "Ge", "Te", "Ge", "Ga", "Te", "Ga", "Ge", "Te", "Ge", "Ga", "Te", "Ga", "Ge", "Te", "Ge", "Ga", "Te", "Ga", "Ge", "Te", "Ge", "Ga", "Te"], "cell": [[14.871494, 0.0, 0.0], [-7.435748, 12.879094, 0.0], [0.0, 0.0, 29.635945]], "positions": [[1.245389, 2.154118, 7.002515], [2.487065, -0.015929, 10.670819], [4.949783, -0.006072, 7.000512], [-0.001434, 4.296479, 8.835475], [2.487377, 4.274158, 10.681425], [-2.470472, 4.289496, 7.000484], [3.720285, 2.148855, 8.840289], [13.631906, 2.162741, 10.662286], [-2.4716, 8.58951, 7.00143], [-1.220322, 6.443012, 10.696124], [1.233101, 6.4437, 7.000427], [-3.714819, 10.732231, 8.842183], [-1.245115, 10.72098, 10.702246], [-6.193273, 10.722149, 7.004205], [0.000352, 8.586699, 8.845234], [9.89951, 8.591197, 10.696166], [8.677944, 2.156086, 7.00176], [9.919198, 0.015529, 10.682553], [12.383223, 0.001228, 7.003366], [7.435558, 4.293312, 8.849201], [9.913792, 4.30125, 10.681142], [4.961731, 4.284189, 7.003725], [11.1493, 2.146846, 8.838398], [6.197852, 2.14421, 10.688373], [4.958465, 8.594903, 7.00269], [6.199132, 6.436132, 10.696723], [8.66425, 6.440491, 7.004047], [3.716353, 10.72933, 8.841468], [6.176343, 10.724332, 10.681561], [1.240334, 10.725577, 7.0], [7.437208, 8.582801, 8.844725], [2.475007, 8.597831, 10.699509], [8.89765, 9.080319, 15.753797], [8.890652, 9.086997, 18.188218], [8.322596, 6.772955, 14.510567], [6.602679, 8.425668, 18.966597], [6.601371, 8.425763, 21.401189], [8.318101, 6.775308, 22.634391], [10.029655, 5.116514, 15.751092], [10.034625, 5.12117, 18.187192], [9.459261, 2.800002, 14.51959], [7.747283, 4.462465, 18.967579], [7.745944, 4.464313, 21.403943], [9.460531, 2.812722, 22.635945], [11.173547, 1.155708, 15.757597], [11.177958, 1.158028, 18.190062], [3.175049, 11.719009, 14.522778], [8.891581, 0.497937, 18.968594], [8.88857, 0.502382, 21.405476], [3.168512, 11.728374, 22.635382], [4.888097, 10.075289, 15.753944], [4.886771, 10.075586, 18.188502], [4.315622, 7.764621, 14.510255], [2.597454, 9.415297, 18.967545], [2.597824, 9.416032, 21.404121], [4.314272, 7.765609, 22.634722], [6.030051, 6.115195, 15.750854], [6.031085, 6.114847, 18.18672], [5.454208, 3.810304, 14.514776], [3.740988, 5.456226, 18.967421], [3.747001, 5.453482, 21.403342], [5.458236, 3.801522, 22.63506], [7.169888, 2.15114, 15.751741], [7.174331, 2.150888, 18.188329], [-0.832743, 12.72181, 14.50785], [4.886565, 1.49452, 18.96881], [4.884165, 1.488654, 21.405428], [-0.834345, 12.718525, 22.635543], [0.880848, 11.065702, 15.750167], [0.880239, 11.066638, 18.187867], [0.305411, 8.756165, 14.506495], [-1.408453, 10.406716, 18.968017], [-1.404163, 10.406986, 21.405088], [0.310921, 8.756532, 22.635715], [2.020387, 7.11267, 15.750227], [2.02419, 7.105092, 18.187007], [1.44498, 4.800205, 14.525435], [-0.265639, 6.443577, 18.968856], [-0.258468, 6.443718, 21.407566], [1.456986, 4.7935, 22.635402], [3.168955, 3.152724, 15.755934], [3.170495, 3.145272, 18.189534], [2.598294, 0.843688, 14.536311], [0.882689, 2.484884, 18.969358], [0.880185, 2.480231, 21.408025], [2.597535, 0.829209, 22.635844], [-3.117878, 12.057544, 15.752253], [-3.121125, 12.061018, 18.188737], [-3.690703, 9.751234, 14.513465], [-5.40947, 11.400271, 18.968349], [-5.410395, 11.396898, 21.404651], [-3.692832, 9.747237, 22.635605], [-1.977995, 8.094941, 15.749111], [-1.980322, 8.094717, 18.187121], [-2.55994, 5.778822, 14.51503], [-4.267916, 7.432634, 18.96766], [-4.265988, 7.43899, 21.403956], [-2.55016, 5.785806, 22.635452], [-0.837556, 4.135635, 15.75337], [-0.835316, 4.133052, 18.188135], [13.465244, 1.811952, 14.545352], [11.750884, 3.469187, 18.969407], [11.748338, 3.474915, 21.40789], [13.464158, 1.819295, 22.635458], [0.317105, 0.169991, 15.762613], [0.31117, 0.171823, 18.19203], [7.186543, 10.739992, 14.532367], [5.460952, 12.388433, 18.968188], [5.454664, 12.385461, 21.404661], [7.173473, 10.736972, 22.634748]]}}, "run_times": ["r²SCAN+rVV10 relaxation of a free sheet in VASP, on 5×5 k-points (8 atoms): 1,596 s on 16 vCPUs (Intel Xeon).", "r²SCAN and HSE06 bands of a free sheet in VASP, on 6×6 k-points (8 atoms): 216 s on 60 vCPUs (AMD EPYC).", "r²SCAN bands of a free sheet with spin–orbit coupling in VASP, on 6×6 k-points (8 atoms): 369 s on 60 vCPUs (Intel Xeon).", "r²SCAN+rVV10 relaxation of a free sheet in VASP, on 8×8 k-points (6 atoms): 556 s on 16 vCPUs (AMD EPYC).", "r²SCAN and HSE06 bands of a free sheet in VASP, on 12×12 k-points (6 atoms): 1,013 s on 16 vCPUs (AMD EPYC).", "r²SCAN bands of a free sheet with spin–orbit coupling in VASP, on 24×24 k-points (6 atoms): 362 s on 16 vCPUs (AMD EPYC).", "r²SCAN+rVV10 search for the stack's spacing in VASP, on 2×2 k-points (110 atoms): 9,320 s on 60 vCPUs (AMD EPYC).", "r²SCAN+rVV10 relaxation of the stack in VASP, on 2×2 k-points (110 atoms): 7,574 s on 60 vCPUs (AMD EPYC).", "r²SCAN+rVV10 energy and dipole of the stack in VASP, on 2×2 k-points (110 atoms): 2,831 s on 60 vCPUs (AMD EPYC).", "r²SCAN+rVV10 energy and dipole of the stack's lower sheet in VASP, on 2×2 k-points (32 atoms): 697 s on 60 vCPUs (AMD EPYC).", "r²SCAN+rVV10 energy and dipole of the stack's upper sheet in VASP, on 2×2 k-points (78 atoms): 1,831 s on 60 vCPUs (Intel Xeon)."]}